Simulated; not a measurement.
{"formula": "ScNbO4", "space_group": "Pnc2", "property": "point defect", "of": {"defect": "Zr on Sc's site"}, "method": {"name": "HSE06 supercell at one k-point, with the atoms held where r²SCAN left them after a search in PBEsol, and corrected for its size", "program": "VASP 6.6.1, with our DFT code for the band gap and the permittivities, and pydefect 0.10.1 for the correction"}, "notes": ["Charges from +1 to −1 were calculated, in a supercell of 96 atoms whose images lie 11.2 Å apart. There, at one mean-value k-point, away from Γ, VASP relaxed ten defect structures with PBEsol, and then, with r²SCAN, the best at each charge that the defect held. A relaxation stops, often at its first step in the second functional, once it is predicted to gain under 4 meV more in the first or 8 meV in the second, and that gain is counted. One that runs out of steps may have up to 50 meV left. The size correction (after Kumagai and Oba) uses a static permittivity of 18 to 29 by axis.", "Only the nearest neighbours are listed, so longer bonds may be left out.", "In such a compound of Nb, HSE06's gap may be too wide as well as too narrow, and the levels' depths err with it.", "The remaining notes are on the crystal's structure and ground state.", "In a wide-gap oxide of Ti, V, Nb, Ta, Mo or W, the gap in r²SCAN is typically 0 to 15% below the measured edge of absorption, by our tests."], "caution": "Some of these results are doubtful; see the notes after them.", "structure": {"cell": {"a": 5.104, "b": 4.813, "c": 5.705}, "sites": [["Sc", "2a", 0, 0, 0], ["Nb", "2b", 0.5, 0, 0.3667], ["O", "4c", 0.189, 0.2115, 0.2853], ["O", "4c", 0.337, 0.7397, 0.5658]], "relaxed_in": "r²SCAN", "starting_structure": "a calculated one from the Alexandria database"}, "values": {"host_band_gap_eV": 4.92, "stable_charges": [1, 0], "further_charges_may_be_stable": true, "transition_levels": [{"charges": "+1/0", "above_valence_band_eV": 4.14, "below_conduction_band_eV": 0.78}]}, "ground_state": {"method": "r²SCAN", "program": "our DFT code", "energy_above_hull_meV_per_atom": 14, "magnetic_order": "none"}, "notes_on_the_results": {"notes": ["VASP then ran HSE06 on two of the defect's structures and on the perfect cell, with the atoms held. Those are the states that were stable in r²SCAN or might become so, with any other spin that lay lowest in PBEsol but that neither of the two could hold, and the hybrid hasn't tested any other charge. The valence-band top is the perfect cell's highest level, moved by r²SCAN's step from its k-point to the true top, and the gap of 4.9 eV is HSE06's by our DFT code.", "As the Fermi level rises through the gap, the defect's charge goes from +1 to 0. (+1/0) lies 4.14 eV above the valence-band top and 0.78 eV below the conduction-band bottom. No negative state was found to be stable in the gap (but no starting structure put a second electron into the first one's distortion).", "Counting from the valence-band top, the study from r²SCAN's energies, in the same gap, has (+1/0) at 4.17 eV. That study's energy at a charge of 0 isn't plain r²SCAN's, whose self-interaction tends to spread a carrier. The trapped electron's energy is taken from its orbital, as calculated in the same structure without that carrier.", "At a charge of +1, it has 6 O at 2.04 to 2.16 Å, where Sc had 6 O at 2.09 to 2.15 Å. At a charge of 0, with one unpaired electron and 78% of the atoms' spin on one Nb, it has 6 O at 2.04 to 2.18 Å, where Sc had 6 O at 2.09 to 2.15 Å.", "With self-interaction taken out, the study in r²SCAN traps an electron 0.75 eV from the conduction-band bottom, at a charge of 0. Methods can differ by half an eV or more on such a carrier, even on one structure.", "Where Zr has a partly filled d or f shell, its levels are less sure, since its structures and spins come from semilocal functionals, and a hybrid too can misplace such a shell. At a charge of −1 the extra electrons spread widely from each of the search's usual starting structures that settled in PBEsol, whose conduction band lies too low. A DX centre isn't ruled out.", "The remaining notes are on the crystal's structure and ground state.", "The crystal lies 14 meV per atom above another structure of this formula, one from the Materials Project in space group P2/c."], "on_the_method": {"known_error": "Twenty donors' levels were 0.13 eV from measured ones on average, but the eight deeper than 0.1 eV were 0.3 off and the worst 1.2."}}, "run_times": {"this_property": ["Our DFT code, r²SCAN single point (12 atoms, 72 k-points): 8 s on 4 vCPUs (AMD EPYC).", "Our DFT code, HSE06 single point with band energies (12 atoms, 36 k-points, bands at 2 k-points): 35 s on 16 vCPUs (AMD EPYC).", "Our DFT code, r²SCAN single point with band energies (12 atoms, 128 k-points, bands at 4 k-points): 10 s on 4 vCPUs (AMD EPYC).", "Our DFT code, r²SCAN DFPT Γ-point phonons, permittivity and Born charges with their ground state (12 atoms, 72 k-points, further k-points of its own for the field's response): 21 s on 16 vCPUs (AMD EPYC).", "pydefect, finite-size charge corrections, 17 runs: 2 to 4 s each on 4 vCPUs (AMD EPYC), summing to 44 s.", "Its runs, timed or not, include those on the perfect crystal, and the semilocal search for the defect's structures."]}}